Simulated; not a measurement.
{"formula": "Sr7Ag2Al6F34", "space_group": "C2/m", "property": "refractive index and optical absorption", "method": {"name": "r²SCAN by independent particles, moved to HSE06's gap, without excitons, local fields, phonons or spin–orbit coupling", "program": "dft", "known_error": "In our tests on 54 crystals with direct gaps over 1.2 eV, it missed the refractive index measured below the gap by 3% on average, while Abbe numbers were about a quarter too high, and absorption near the edge was often only half the measured."}, "notes": ["The onsets rest on HSE06's gap, which is too narrow in such halides, and leave out excitons, which lower a real edge and so take back part of that error. In our tests on five, that gap lay from 1.5 eV under the measured edge of absorption to 0.3 above it.", "The remaining notes are on the crystal's structure and ground state.", "r²SCAN puts Cu's and Ag's filled d levels too high, so such a compound's gap is typically 1 to 2 eV too narrow, and can close."], "caution": "Some of these results are doubtful; see the notes after them.", "values": {"refractive_index_at_long_wavelengths": 1.46, "electronic_permittivity": 2.13, "refractive_index_at_589_nm": 1.47, "birefringence_at_long_wavelengths": 0.003, "birefringence_at_589_nm": 0.003, "abbe_number": 110, "onset_of_direct_absorption_at_1_per_μm_eV": 7.47, "onset_above_band_gap_eV": 2.15, "onset_of_direct_absorption_at_10_per_μm_eV": 8.74, "direct_absorption_at_589_nm_per_μm": 0, "efficiency_of_an_ideal_solar_cell_0.5_μm_thick_by_direct_absorption_percent": 0.0}, "structure": {"cell": {"a": 16.272, "b": 10.982, "c": 7.196, "beta": 101.68}, "sites": [["Ag", "2a", 0, 0, 0], ["Ag", "2c", 0, 0, 0.5], ["Sr", "2b", 0, 0.5, 0], ["Sr", "4i", 0.2392, 0, 0.8727], ["Sr", "8j", 0.146, 0.2045, 0.2991], ["Al", "4i", 0.3307, 0, 0.4532], ["Al", "8j", 0.1126, 0.2603, 0.7986], ["F", "4i", 0.0921, 0, 0.2827], ["F", "4i", 0.2582, 0, 0.2292], ["F", "4i", 0.3974, 0, 0.6852], ["F", "8j", 0.0028, 0.2759, 0.7957], ["F", "8j", 0.1, 0.1558, 0.604], ["F", "8j", 0.1055, 0.3849, 0.6282], ["F", "8j", 0.1227, 0.1329, 0.9623], ["F", "8j", 0.1308, 0.3678, 0.9986], ["F", "8j", 0.2234, 0.2468, 0.8107], ["F", "8j", 0.2313, 0.3846, 0.4591]], "relaxed_in": "r²SCAN", "starting_structure": "a guess, made by putting other elements into another crystal's structure, and relaxing or resizing it with learned potentials"}, "ground_state": {"method": "r²SCAN", "program": "dft", "energy_above_hull_meV_per_atom": 2, "magnetic_order": "none"}, "notes_on_the_results": {"notes": ["Every transition is moved up by 1.53 eV, which makes the least direct gap 5.32 eV, as in HSE06. That is also its band gap.", "The transition across r²SCAN's least direct gap, at Γ, is forbidden or nearly so: its Kane energy 2|p|²/m is under 0.01 eV. No transition at that point up to 3.0 eV higher has a mean Kane energy of 1 eV.", "Direct absorption that is under 1 per μm, but can still matter in a thick piece, begins at the least direct gap of 5.32 eV.", "Some polarisation reaches 1 per μm at 5.90 eV, but from 6.13 to 6.69 eV none does, and only at 7.63 eV do they all. The first polarisation lies at 26° from c and the last along b, 90° apart. In between, the strongest absorption falls back to 0.07 per μm, at 6.40 eV.", "Up to 12 eV, the mean ε₂, smoothed by 0.1 eV, has a peak of 0.56 at 9.3 eV.", "Spin–orbit coupling, which is left out, narrows the band gap by 0.09 eV, and may move the onsets by as much.", "A weaker band lies below the main absorption, and the onset at 1 per μm may be either's."]}, "run_times": {"this_property": ["HSE06 single point with band energies (49 atoms, 9 k-points, bands at 5 k-points): 37 s on 16 vCPUs (AMD EPYC).", "r²SCAN single point with independent-particle optics (49 atoms, 30 k-points, 15-point k-mesh for the optics, 355 bands, k·p interpolation between the k-points): 78 s on 16 vCPUs (AMD EPYC).", "r²SCAN single point with independent-particle optics (49 atoms, 30 k-points, 1 k-point for the optics, 116 empty bands): 29 s on 16 vCPUs (AMD EPYC).", "Together these used 38 vCPU-minutes."]}}